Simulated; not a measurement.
{"material": "amorphous Si₀.₉Al₀.₁O₁.₉₅ on Si", "family": "amorphous oxides melted in DFT on cubic channels", "design": {"channel": "Si", "host": "Si", "guest": "Al", "share": 0.1, "nitrogen": 0}, "what": "one periodic stack of amorphous Si₀.₉Al₀.₁O₁.₉₅ and Si(001), with two interfaces", "formula": "Al4O100Si127", "method": "A stack is periodic, with two abrupt interfaces on Si(001), and has no native oxide, interlayer, hydrogen or fixed charge. The insulator has just enough extra anions to take the electrons of the faces' cut bonds. The insulator was first melted and quenched between the faces by the learned potential PET-MAD. It was melted again by Langevin dynamics in r²SCAN (420 eV, Γ point, steps of 3 fs, every mass set to 25 u), for 3.6 ps at 4500 K, and cooled over 8.1 ps. The channel was held as the potential had left it, and its outer three planes were freed below 1100 K. Then r²SCAN relaxed it for up to about eight steps at one k-point, with the channel's inner planes held, and lined up the two sides by the potentials at their atoms. The insulator's edges are medians over 6 cells of the glass alone, which PET-MAD quenched and r²SCAN relaxed. They are from PBE0 with 1/ε∞ of exact exchange, in one snapshot of PET-MAD's zero-point and 300 K vibrations. The channel's edges are HSE06's at r²SCAN's lattice, with the valence edge raised as spin–orbit coupling raises r²SCAN's. The code is our DFT code, but for the channel's lattice and spin–orbit shift and the glass's ε∞, which are VASP's.", "check_against_measurements": {"summary": "This method failed its check, on eight pairs whose measured values were already known, all by internal photoemission in one group. The insulator's conduction edge over the channel's valence edge was 0.46 eV off about its mean miss (root mean square), where 0.35 was asked. The same stacks gave about 0.6 without the DFT melt, and one value for every pair would give 0.22. The edge lay 0.4 eV too low on silicon, on average, with ZrO₂'s 0.9 eV too low, and 0.4 eV too high on Ge and GaAs. Barriers for holes weren't scored. The channel's gap, which the barrier for electrons subtracts, is unchecked, as are the density, the permittivity and the bonds.", "properties": {}}, "caveats": ["The channel's faces keep much of the shape that the potential gave them. In trials, about three quarters of silicon's bonds to the insulator outlasted the DFT melt, and a third of Ge's and GaAs's. A silica-rich glass may melt only in part, as half or more of a silica layer's bonds outlasted it too.", "A stack has a gap if r²SCAN gives it over 0.3 eV at its one k-point. The others are averaged in, and the mean is unsound if they are the majority.", "By our own rule, a cell is partly crystallised if its cations' strongest Bragg peak is over half a perfect crystal's. Glassy ones have 0.15 to 0.4 of it, and some lie between.", "The hybrid's gaps of these glasses can miss those of real films by about 2 eV either way. Silica's is 9.9 eV against a measured 8.9 (Afanas'ev and Stesmans, 2000)."], "against_photoemission": "This very pair wasn't compared. In the check's SiO₂ on Si, without the DFT melt, the insulator's conduction edge over the channel's valence edge is 0.11 eV below the median of 3 series of measurements (whose values span 0.2 eV), and the barrier for holes is 1.13 eV above the median of 5 series of measurements (whose values span 0.5 eV). This design may miss by another amount.", "this_stack": {"electron_barrier_ev": 3.073, "hole_barrier_ev": 5.126, "r2scan_gap_at_one_k_point_ev": 1.167}, "mean_of_all_stacks": {"electron_barrier_ev": 3.284, "hole_barrier_ev": 4.917, "percent_with_a_gap": 50.0}, "partly_crystallised": false, "strongest_bragg_peak_of_the_cations": 0.189, "mean_atom_of_the_channel_faces": {"bonds_to_insulator_anions": 2.062, "bonds_to_insulator_cations": 0.0, "bonds_along_the_face": 0.0, "share_with_under_four_bonds": 0.0}, "largest_force_left_ev_angstrom": 0.023, "without_the_dft_melt": {"electron_barrier_ev": 3.243, "hole_barrier_ev": 4.956}, "share_of_face_bonds_that_outlasted_the_dft_melt": 0.94, "share_of_insulator_bonds_that_outlasted_it": 0.71, "oxygen_oxygen_bonds": 0, "structure_from_learned_potential": {"lattice_angstrom": [[10.88, 0.0, 0.0], [0.0, 10.88, 0.0], [0.0, 0.0, 32.541]], "sites_fractional": [["Si", 0.0162, 0.0253, 0.414], ["Si", 0.228, 0.2272, 0.4194], ["Si", 0.0216, 0.5223, 0.4201], ["Si", 0.2154, 0.7386, 0.4183], ["Si", 0.5189, 0.0267, 0.4176], ["Si", 0.7095, 0.2434, 0.4144], ["Si", 0.5186, 0.5447, 0.4212], ["Si", 0.7322, 0.746, 0.4234], ["Si", 0.1303, 0.381, 0.3788], ["Si", 0.3716, 0.1261, 0.3765], ["Si", 0.1175, 0.8775, 0.374], ["Si", 0.3711, 0.6384, 0.3785], ["Si", 0.6084, 0.3891, 0.3758], ["Si", 0.8671, 0.1357, 0.3772], ["Si", 0.6279, 0.8815, 0.378], ["Si", 0.8728, 0.6301, 0.3806], ["Si", 0.0011, 0.2558, 0.3359], ["Si", 0.2509, 0.9985, 0.3341], ["Si", 0.9941, 0.7485, 0.3345], ["Si", 0.2554, 0.503, 0.3358], ["Si", 0.4948, 0.2529, 0.3343], ["Si", 0.7525, 0.0023, 0.3348], ["Si", 0.5007, 0.7559, 0.3356], ["Si", 0.7507, 0.5025, 0.3361], ["Si", 0.125, 0.125, 0.2925], ["Si", 0.375, 0.375, 0.2925], ["Si", 0.125, 0.625, 0.2925], ["Si", 0.375, 0.875, 0.2925], ["Si", 0.625, 0.125, 0.2925], ["Si", 0.875, 0.375, 0.2925], ["Si", 0.625, 0.625, 0.2925], ["Si", 0.875, 0.875, 0.2925], ["Si", 0.0, 0.0, 0.2508], ["Si", 0.25, 0.25, 0.2508], ["Si", 0.0, 0.5, 0.2508], ["Si", 0.25, 0.75, 0.2508], ["Si", 0.5, 0.0, 0.2508], ["Si", 0.75, 0.25, 0.2508], ["Si", 0.5, 0.5, 0.2508], ["Si", 0.75, 0.75, 0.2508], ["Si", 0.125, 0.375, 0.209], ["Si", 0.375, 0.125, 0.209], ["Si", 0.125, 0.875, 0.209], ["Si", 0.375, 0.625, 0.209], ["Si", 0.625, 0.375, 0.209], ["Si", 0.875, 0.125, 0.209], ["Si", 0.625, 0.875, 0.209], ["Si", 0.875, 0.625, 0.209], ["Si", 0.0, 0.25, 0.1672], ["Si", 0.25, 0.0, 0.1672], ["Si", 0.0, 0.75, 0.1672], ["Si", 0.25, 0.5, 0.1672], ["Si", 0.5, 0.25, 0.1672], ["Si", 0.75, 0.0, 0.1672], ["Si", 0.5, 0.75, 0.1672], ["Si", 0.75, 0.5, 0.1672], ["Si", 0.125, 0.125, 0.1254], ["Si", 0.375, 0.375, 0.1254], ["Si", 0.125, 0.625, 0.1254], ["Si", 0.375, 0.875, 0.1254], ["Si", 0.625, 0.125, 0.1254], ["Si", 0.875, 0.375, 0.1254], ["Si", 0.625, 0.625, 0.1254], ["Si", 0.875, 0.875, 0.1254], ["Si", 0.0104, 0.994, 0.0847], ["Si", 0.2568, 0.2461, 0.0812], ["Si", 0.0091, 0.4953, 0.0841], ["Si", 0.2527, 0.7488, 0.0817], ["Si", 0.4998, 0.0041, 0.082], ["Si", 0.7479, 0.2494, 0.0865], ["Si", 0.502, 0.5015, 0.0843], ["Si", 0.7481, 0.7506, 0.0832], ["Si", 0.1383, 0.3775, 0.04], ["Si", 0.3858, 0.1278, 0.035], ["Si", 0.1327, 0.8763, 0.0382], ["Si", 0.3881, 0.6277, 0.0404], ["Si", 0.6332, 0.3788, 0.0446], ["Si", 0.8824, 0.1285, 0.0502], ["Si", 0.6284, 0.8845, 0.0405], ["Si", 0.8848, 0.6248, 0.0457], ["Si", 0.9865, 0.262, 0.0074], ["Si", 0.2832, 0.9747, 0.9948], ["Si", 0.9734, 0.7708, 0.0031], ["Si", 0.2832, 0.4869, 0.9988], ["Si", 0.4977, 0.288, 0.9979], ["Si", 0.7833, 0.9958, 0.0056], ["Si", 0.4974, 0.7714, 0.9983], ["Si", 0.7906, 0.4738, 0.0077], ["O", 0.1182, 0.4247, 0.8111], ["Si", 0.4137, 0.4974, 0.5112], ["Si", 0.639, 0.378, 0.8472], ["Si", 0.9193, 0.9594, 0.5759], ["O", 0.4162, 0.1612, 0.921], ["O", 0.9951, 0.5408, 0.5417], ["O", 0.594, 0.7066, 0.871], ["Si", 0.8564, 0.5278, 0.5558], ["Si", 0.8481, 0.3864, 0.4842], ["O", 0.0437, 0.0817, 0.8179], ["O", 0.0667, 0.0391, 0.6789], ["O", 0.7972, 0.0555, 0.8196], ["O", 0.7799, 0.0459, 0.496], ["O", 0.4328, 0.6259, 0.5357], ["Si", 0.6537, 0.4378, 0.93], ["Si", 0.6625, 0.4584, 0.6938], ["Si", 0.5292, 0.2722, 0.5512], ["O", 0.0183, 0.1811, 0.9666], ["O", 0.8012, 0.0617, 0.9597], ["Al", 0.2887, 0.6922, 0.6432], ["O", 0.929, 0.8586, 0.8099], ["O", 0.2605, 0.0368, 0.4959], ["Si", 0.1462, 0.5568, 0.8322], ["O", 0.7234, 0.4898, 0.649], ["O", 0.1158, 0.13, 0.4275], ["O", 0.2362, 0.5519, 0.9573], ["O", 0.9638, 0.4447, 0.459], ["O", 0.6324, 0.5807, 0.718], ["Si", 0.9176, 0.4352, 0.7076], ["Si", 0.311, 0.0643, 0.9042], ["O", 0.0306, 0.6473, 0.8283], ["Si", 0.6535, 0.651, 0.8288], ["O", 0.1429, 0.6718, 0.66], ["Si", 0.4051, 0.0174, 0.663], ["O", 0.3729, 0.6722, 0.9011], ["Si", 0.5691, 0.2575, 0.6453], ["Si", 0.54, 0.2186, 0.9035], ["O", 0.9298, 0.8917, 0.531], ["O", 0.4835, 0.9028, 0.645], ["O", 0.2681, 0.8203, 0.4562], ["O", 0.6907, 0.2661, 0.8198], ["O", 0.9334, 0.0187, 0.7492], ["O", 0.5545, 0.3592, 0.6827], ["O", 0.6622, 0.7431, 0.6412], ["Si", 0.1345, 0.3879, 0.7625], ["O", 0.2578, 0.6229, 0.8082], ["O", 0.1703, 0.7579, 0.9175], ["Si", 0.7912, 0.742, 0.6163], ["O", 0.8857, 0.2658, 0.5116], ["O", 0.3848, 0.9778, 0.8719], ["O", 0.256, 0.7451, 0.7355], ["O", 0.8684, 0.0989, 0.5685], ["O", 0.5133, 0.3224, 0.869], ["Si", 0.1536, 0.2857, 0.5829], ["Al", 0.3108, 0.8912, 0.7463], ["O", 0.6615, 0.2098, 0.5416], ["O", 0.9077, 0.711, 0.6449], ["Si", 0.2868, 0.6189, 0.7591], ["O", 0.3864, 0.3812, 0.9864], ["O", 0.6138, 0.1374, 0.431], ["Al", 0.1526, 0.5312, 0.5414], ["O", 0.7262, 0.4, 0.8887], ["O", 0.1972, 0.6821, 0.5353], ["O", 0.784, 0.4886, 0.5134], ["Si", 0.0351, 0.8234, 0.917], ["O", 0.2136, 0.4986, 0.7411], ["O", 0.4949, 0.1366, 0.6596], ["O", 0.7936, 0.6465, 0.5776], ["O", 0.3785, 0.8543, 0.5269], ["O", 0.6287, 0.6411, 0.4348], ["O", 0.7763, 0.404, 0.7211], ["Si", 0.2898, 0.1776, 0.5079], ["O", 0.7831, 0.8135, 0.4658], ["O", 0.3899, 0.8873, 0.7927], ["O", 0.7987, 0.662, 0.8319], ["O", 0.537, 0.5203, 0.9202], ["O", 0.4187, 0.1871, 0.5323], ["O", 0.1891, 0.2531, 0.7578], ["Si", 0.0096, 0.694, 0.6801], ["O", 0.0101, 0.9473, 0.9468], ["O", 0.4325, 0.599, 0.7554], ["O", 0.7195, 0.2528, 0.6372], ["O", 0.3851, 0.8667, 0.9911], ["Si", 0.8634, 0.9236, 0.4874], ["O", 0.0123, 0.8189, 0.7088], ["O", 0.3194, 0.7544, 0.5972], ["Si", 0.0718, 0.0621, 0.8691], ["O", 0.6177, 0.5053, 0.8245], ["O", 0.1814, 0.2159, 0.5414], ["O", 0.2848, 0.2549, 0.4653], ["Si", 0.33, 0.7293, 0.5491], ["O", 0.1604, 0.4271, 0.5872], ["Si", 0.0419, 0.959, 0.7201], ["Si", 0.8074, 0.3754, 0.6322], ["Si", 0.9412, 0.0769, 0.9413], ["Si", 0.6727, 0.1228, 0.8344], ["O", 0.51, 0.2904, 0.6004], ["Si", 0.412, 0.0024, 0.8221], ["Si", 0.5151, 0.6653, 0.9106], ["O", 0.9589, 0.5792, 0.7071], ["O", 0.5883, 0.2986, 0.9472], ["Si", 0.1294, 0.0541, 0.6338], ["O", 0.2736, 0.4525, 0.5162], ["O", 0.0002, 0.3734, 0.7421], ["O", 0.3157, 0.107, 0.8096], ["O", 0.7489, 0.3314, 0.4526], ["O", 0.8454, 0.4063, 0.5859], ["O", 0.5536, 0.0535, 0.8174], ["O", 0.7323, 0.5103, 0.9631], ["Si", 0.3428, 0.9175, 0.4843], ["O", 0.5154, 0.4039, 0.5302], ["O", 0.1801, 0.5376, 0.8802], ["Si", 0.9186, 0.0005, 0.7984], ["O", 0.9905, 0.7248, 0.9574], ["O", 0.9717, 0.9567, 0.4556], ["O", 0.5484, 0.7969, 0.7148], ["O", 0.6474, 0.1309, 0.8852], ["O", 0.1203, 0.63, 0.4351], ["O", 0.1948, 0.1355, 0.883], ["O", 0.5518, 0.7372, 0.9528], ["O", 0.1618, 0.9777, 0.7517], ["Si", 0.2369, 0.629, 0.9143], ["Si", 0.9219, 0.7389, 0.8401], ["O", 0.818, 0.8824, 0.6011], ["O", 0.3653, 0.9895, 0.709], ["O", 0.0892, 0.9199, 0.8763], ["O", 0.9208, 0.7748, 0.8879], ["O", 0.4313, 0.6675, 0.6633], ["O", 0.9292, 0.3723, 0.6617], ["O", 0.2764, 0.0309, 0.6354], ["O", 0.4633, 0.9646, 0.4593], ["O", 0.8866, 0.3667, 0.994], ["Al", 0.1837, 0.1167, 0.7822], ["Si", 0.5345, 0.7754, 0.6645], ["O", 0.0505, 0.9737, 0.6007], ["Si", 0.5531, 0.6766, 0.7444], ["O", 0.6132, 0.72, 0.7876], ["O", 0.1166, 0.2013, 0.6202], ["O", 0.8604, 0.8689, 0.0062], ["Si", 0.7957, 0.1576, 0.5294], ["O", 0.2592, 0.0098, 0.947], ["O", 0.4493, 0.5038, 0.4626], ["O", 0.9507, 0.1159, 0.893]]}, "structure_after_r2scan_melt": {"lattice_angstrom": [[10.88, 0.0, 0.0], [0.0, 10.88, 0.0], [0.0, 0.0, 32.541]], "sites_fractional": [["Si", 0.0096, 0.0107, 0.412], ["Si", 0.2229, 0.2166, 0.417], ["Si", 0.0272, 0.5101, 0.4189], ["Si", 0.2205, 0.7254, 0.4191], ["Si", 0.5239, 0.019, 0.4168], ["Si", 0.7119, 0.2382, 0.4148], ["Si", 0.526, 0.5269, 0.4157], ["Si", 0.734, 0.732, 0.4217], ["Si", 0.1324, 0.3751, 0.3761], ["Si", 0.3753, 0.1213, 0.378], ["Si", 0.1224, 0.8668, 0.3744], ["Si", 0.377, 0.6323, 0.3784], ["Si", 0.6174, 0.3804, 0.373], ["Si", 0.8671, 0.1302, 0.3774], ["Si", 0.6355, 0.8773, 0.378], ["Si", 0.8771, 0.6223, 0.3799], ["Si", 0.9994, 0.2517, 0.3364], ["Si", 0.25, 0.9975, 0.3346], ["Si", 0.994, 0.7465, 0.3348], ["Si", 0.2541, 0.5029, 0.3345], ["Si", 0.4949, 0.2496, 0.3336], ["Si", 0.7519, 0.9999, 0.3339], ["Si", 0.5013, 0.7585, 0.3349], ["Si", 0.7505, 0.501, 0.3349], ["Si", 0.125, 0.125, 0.2925], ["Si", 0.375, 0.375, 0.2925], ["Si", 0.125, 0.625, 0.2925], ["Si", 0.375, 0.875, 0.2925], ["Si", 0.625, 0.125, 0.2925], ["Si", 0.875, 0.375, 0.2925], ["Si", 0.625, 0.625, 0.2925], ["Si", 0.875, 0.875, 0.2925], ["Si", 0.0, 0.0, 0.2508], ["Si", 0.25, 0.25, 0.2508], ["Si", 0.0, 0.5, 0.2508], ["Si", 0.25, 0.75, 0.2508], ["Si", 0.5, 0.0, 0.2508], ["Si", 0.75, 0.25, 0.2508], ["Si", 0.5, 0.5, 0.2508], ["Si", 0.75, 0.75, 0.2508], ["Si", 0.125, 0.375, 0.209], ["Si", 0.375, 0.125, 0.209], ["Si", 0.125, 0.875, 0.209], ["Si", 0.375, 0.625, 0.209], ["Si", 0.625, 0.375, 0.209], ["Si", 0.875, 0.125, 0.209], ["Si", 0.625, 0.875, 0.209], ["Si", 0.875, 0.625, 0.209], ["Si", 0.0, 0.25, 0.1672], ["Si", 0.25, 0.0, 0.1672], ["Si", 0.0, 0.75, 0.1672], ["Si", 0.25, 0.5, 0.1672], ["Si", 0.5, 0.25, 0.1672], ["Si", 0.75, 0.0, 0.1672], ["Si", 0.5, 0.75, 0.1672], ["Si", 0.75, 0.5, 0.1672], ["Si", 0.125, 0.125, 0.1254], ["Si", 0.375, 0.375, 0.1254], ["Si", 0.125, 0.625, 0.1254], ["Si", 0.375, 0.875, 0.1254], ["Si", 0.625, 0.125, 0.1254], ["Si", 0.875, 0.375, 0.1254], ["Si", 0.625, 0.625, 0.1254], ["Si", 0.875, 0.875, 0.1254], ["Si", 0.0063, 0.999, 0.0828], ["Si", 0.2572, 0.2466, 0.0818], ["Si", 0.0066, 0.4895, 0.0829], ["Si", 0.2528, 0.7518, 0.0831], ["Si", 0.5012, 0.0026, 0.0814], ["Si", 0.7478, 0.25, 0.0867], ["Si", 0.4982, 0.5058, 0.0851], ["Si", 0.75, 0.7456, 0.0837], ["Si", 0.1419, 0.3773, 0.0376], ["Si", 0.3858, 0.1282, 0.0348], ["Si", 0.134, 0.8758, 0.0383], ["Si", 0.3805, 0.6299, 0.0415], ["Si", 0.6258, 0.3756, 0.0469], ["Si", 0.8699, 0.1247, 0.0453], ["Si", 0.6175, 0.8665, 0.0404], ["Si", 0.8765, 0.6172, 0.0446], ["Si", 0.9494, 0.239, 0.9925], ["Si", 0.2825, 0.9807, 0.9943], ["Si", 0.9765, 0.7631, 0.0064], ["Si", 0.2788, 0.4974, 0.9984], ["Si", 0.4898, 0.2944, 0.9997], ["Si", 0.7703, 0.9766, 0.0081], ["Si", 0.4814, 0.7655, 0.9963], ["Si", 0.7723, 0.4679, 0.0061], ["O", 0.1568, 0.3856, 0.82], ["Si", 0.4363, 0.5008, 0.5019], ["Si", 0.7973, 0.3959, 0.8573], ["Si", 0.8968, 0.9608, 0.5754], ["O", 0.0895, 0.2813, 0.0017], ["O", 0.0326, 0.5933, 0.5291], ["O", 0.597, 0.6826, 0.8742], ["Si", 0.9093, 0.5461, 0.5513], ["Si", 0.8626, 0.3671, 0.4838], ["O", 0.8812, 0.9889, 0.7418], ["O", 0.9966, 0.0818, 0.6721], ["O", 0.8323, 0.0434, 0.8154], ["O", 0.7666, 0.0362, 0.4914], ["O", 0.4324, 0.6308, 0.5793], ["Si", 0.6286, 0.4074, 0.9333], ["Si", 0.7077, 0.4203, 0.7278], ["Si", 0.512, 0.2442, 0.5394], ["O", 0.9435, 0.1632, 0.9495], ["O", 0.7569, 0.011, 0.959], ["Al", 0.1721, 0.6374, 0.6436], ["O", 0.0768, 0.0277, 0.7805], ["O", 0.4479, 0.1891, 0.5815], ["Si", 0.0704, 0.4878, 0.8434], ["O", 0.6745, 0.4692, 0.6779], ["O", 0.273, 0.0092, 0.4969], ["O", 0.228, 0.5668, 0.9574], ["O", 0.9763, 0.4237, 0.4571], ["O", 0.5841, 0.4688, 0.7505], ["Si", 0.9618, 0.5369, 0.7146], ["Si", 0.3091, 0.0365, 0.9007], ["O", 0.0205, 0.6101, 0.819], ["Si", 0.6581, 0.6345, 0.8315], ["O", 0.1965, 0.5995, 0.5955], ["Si", 0.6458, 0.1601, 0.7029], ["O", 0.3595, 0.6523, 0.8959], ["Si", 0.6583, 0.3514, 0.6402], ["Si", 0.4556, 0.1668, 0.8433], ["O", 0.9148, 0.8902, 0.5318], ["O", 0.7486, 0.061, 0.6856], ["O", 0.2797, 0.7932, 0.4594], ["O", 0.9415, 0.4346, 0.8618], ["O", 0.9599, 0.8412, 0.8049], ["O", 0.7154, 0.2721, 0.7292], ["O", 0.6813, 0.6888, 0.6369], ["Si", 0.2459, 0.5357, 0.7304], ["O", 0.2385, 0.8653, 0.8019], ["O", 0.1506, 0.7612, 0.9097], ["Si", 0.7342, 0.745, 0.5937], ["O", 0.8901, 0.2402, 0.5091], ["O", 0.3718, 0.9107, 0.878], ["O", 0.0957, 0.8347, 0.7305], ["O", 0.8176, 0.0864, 0.5679], ["O", 0.8019, 0.2727, 0.8299], ["Si", 0.3039, 0.2315, 0.592], ["Al", 0.4346, 0.4909, 0.6083], ["O", 0.6577, 0.2239, 0.5358], ["O", 0.8177, 0.8667, 0.6039], ["Si", 0.1737, 0.9288, 0.7592], ["O", 0.3797, 0.3902, 0.9862], ["O", 0.611, 0.1353, 0.4298], ["Al", 0.183, 0.5769, 0.5449], ["O", 0.736, 0.3613, 0.9019], ["O", 0.4449, 0.1697, 0.5027], ["O", 0.8289, 0.4698, 0.5178], ["Si", 0.0051, 0.7935, 0.9166], ["O", 0.2365, 0.5504, 0.6818], ["O", 0.5949, 0.2357, 0.6628], ["O", 0.8202, 0.6466, 0.5716], ["O", 0.4108, 0.827, 0.5263], ["O", 0.6328, 0.6248, 0.4309], ["O", 0.8416, 0.4781, 0.7391], ["Si", 0.2954, 0.1583, 0.503], ["O", 0.7788, 0.7994, 0.4652], ["O", 0.2953, 0.4209, 0.7571], ["O", 0.7817, 0.7036, 0.8174], ["O", 0.5232, 0.4876, 0.9114], ["O", 0.2518, 0.2459, 0.4654], ["O", 0.2681, 0.2005, 0.7673], ["Si", 0.998, 0.8043, 0.6923], ["O", 0.9697, 0.9379, 0.92], ["O", 0.3679, 0.6237, 0.744], ["O", 0.7999, 0.3221, 0.6332], ["O", 0.3795, 0.8695, 0.9851], ["Si", 0.8532, 0.9134, 0.486], ["O", 0.0863, 0.7635, 0.6547], ["O", 0.3167, 0.3736, 0.6055], ["Si", 0.2728, 0.3233, 0.7946], ["O", 0.7038, 0.4922, 0.8359], ["O", 0.2393, 0.2116, 0.5464], ["O", 0.1185, 0.1105, 0.4224], ["Si", 0.4946, 0.7146, 0.545], ["O", 0.2934, 0.5339, 0.5115], ["Si", 0.8869, 0.9971, 0.6926], ["Si", 0.9382, 0.3765, 0.6292], ["Si", 0.8685, 0.0507, 0.9281], ["Si", 0.755, 0.1379, 0.8433], ["O", 0.582, 0.4164, 0.6055], ["Si", 0.2993, 0.9532, 0.8356], ["Si", 0.5024, 0.6352, 0.9087], ["O", 0.9217, 0.6794, 0.7062], ["O", 0.5727, 0.2895, 0.9569], ["Si", 0.0689, 0.1208, 0.6285], ["O", 0.5229, 0.6205, 0.5073], ["O", 0.0915, 0.5381, 0.7398], ["O", 0.3937, 0.2943, 0.8262], ["O", 0.7516, 0.3292, 0.4533], ["O", 0.9506, 0.4607, 0.5892], ["O", 0.4026, 0.0497, 0.8118], ["O", 0.6955, 0.5035, 0.9644], ["Si", 0.3593, 0.893, 0.485], ["O", 0.4743, 0.3866, 0.5321], ["O", 0.1537, 0.5351, 0.8813], ["Si", 0.9355, 0.9769, 0.7875], ["O", 0.9752, 0.7189, 0.9585], ["O", 0.9642, 0.9475, 0.4551], ["O", 0.5925, 0.6742, 0.714], ["O", 0.6037, 0.1469, 0.8394], ["O", 0.1236, 0.619, 0.4341], ["O", 0.4093, 0.1452, 0.8905], ["O", 0.5252, 0.7048, 0.9529], ["O", 0.2889, 0.98, 0.734], ["Si", 0.2222, 0.6296, 0.9121], ["Si", 0.9244, 0.7196, 0.8296], ["O", 0.619, 0.7781, 0.5642], ["O", 0.5263, 0.1162, 0.7295], ["O", 0.2075, 0.0442, 0.863], ["O", 0.9273, 0.7409, 0.8787], ["O", 0.4658, 0.5667, 0.6551], ["O", 0.9686, 0.4624, 0.6703], ["O", 0.2172, 0.1426, 0.6219], ["O", 0.4726, 0.9404, 0.4561], ["O", 0.8713, 0.3668, 0.9889], ["Al", 0.3812, 0.0955, 0.7526], ["Si", 0.5981, 0.6121, 0.6681], ["O", 0.0226, 0.012, 0.5964], ["Si", 0.5156, 0.6064, 0.7511], ["O", 0.5553, 0.6589, 0.7963], ["O", 0.0231, 0.2599, 0.6227], ["O", 0.878, 0.8748, 0.0082], ["Si", 0.7803, 0.1481, 0.5249], ["O", 0.2602, 0.0333, 0.947], ["O", 0.4615, 0.4597, 0.4549], ["O", 0.7958, 0.0968, 0.8882]]}, "structure_after_r2scan": {"lattice_angstrom": [[10.88, 0.0, 0.0], [0.0, 10.88, 0.0], [0.0, 0.0, 32.541]], "sites_fractional": [["Si", 0.0079, 0.0124, 0.4128], ["Si", 0.2166, 0.2181, 0.418], ["Si", 0.0237, 0.5115, 0.4192], ["Si", 0.2192, 0.7275, 0.4198], ["Si", 0.5195, 0.019, 0.4176], ["Si", 0.7104, 0.2382, 0.4146], ["Si", 0.5222, 0.5263, 0.4154], ["Si", 0.7288, 0.7352, 0.4214], ["Si", 0.1289, 0.3746, 0.3769], ["Si", 0.37, 0.1211, 0.3779], ["Si", 0.1197, 0.8686, 0.3753], ["Si", 0.3714, 0.6312, 0.3781], ["Si", 0.6149, 0.3793, 0.3725], ["Si", 0.8647, 0.1301, 0.3769], ["Si", 0.6274, 0.8765, 0.3772], ["Si", 0.8744, 0.6234, 0.3809], ["Si", 0.9979, 0.2513, 0.3351], ["Si", 0.2488, 0.9955, 0.3347], ["Si", 0.9942, 0.7448, 0.3347], ["Si", 0.2535, 0.5003, 0.3349], ["Si", 0.4921, 0.2471, 0.3339], ["Si", 0.7499, 0.9995, 0.3341], ["Si", 0.4987, 0.7529, 0.3352], ["Si", 0.7524, 0.5011, 0.3349], ["Si", 0.125, 0.125, 0.2925], ["Si", 0.375, 0.375, 0.2925], ["Si", 0.125, 0.625, 0.2925], ["Si", 0.375, 0.875, 0.2925], ["Si", 0.625, 0.125, 0.2925], ["Si", 0.875, 0.375, 0.2925], ["Si", 0.625, 0.625, 0.2925], ["Si", 0.875, 0.875, 0.2925], ["Si", 0.0, 0.0, 0.2508], ["Si", 0.25, 0.25, 0.2508], ["Si", 0.0, 0.5, 0.2508], ["Si", 0.25, 0.75, 0.2508], ["Si", 0.5, 0.0, 0.2508], ["Si", 0.75, 0.25, 0.2508], ["Si", 0.5, 0.5, 0.2508], ["Si", 0.75, 0.75, 0.2508], ["Si", 0.125, 0.375, 0.209], ["Si", 0.375, 0.125, 0.209], ["Si", 0.125, 0.875, 0.209], ["Si", 0.375, 0.625, 0.209], ["Si", 0.625, 0.375, 0.209], ["Si", 0.875, 0.125, 0.209], ["Si", 0.625, 0.875, 0.209], ["Si", 0.875, 0.625, 0.209], ["Si", 0.0, 0.25, 0.1672], ["Si", 0.25, 0.0, 0.1672], ["Si", 0.0, 0.75, 0.1672], ["Si", 0.25, 0.5, 0.1672], ["Si", 0.5, 0.25, 0.1672], ["Si", 0.75, 0.0, 0.1672], ["Si", 0.5, 0.75, 0.1672], ["Si", 0.75, 0.5, 0.1672], ["Si", 0.125, 0.125, 0.1254], ["Si", 0.375, 0.375, 0.1254], ["Si", 0.125, 0.625, 0.1254], ["Si", 0.375, 0.875, 0.1254], ["Si", 0.625, 0.125, 0.1254], ["Si", 0.875, 0.375, 0.1254], ["Si", 0.625, 0.625, 0.1254], ["Si", 0.875, 0.875, 0.1254], ["Si", 0.0056, 0.9993, 0.0823], ["Si", 0.2555, 0.2485, 0.0813], ["Si", 0.0061, 0.492, 0.0827], ["Si", 0.2499, 0.7532, 0.0822], ["Si", 0.4992, 0.0023, 0.0815], ["Si", 0.747, 0.2497, 0.0861], ["Si", 0.4982, 0.5057, 0.085], ["Si", 0.7474, 0.7476, 0.0835], ["Si", 0.1398, 0.3778, 0.0376], ["Si", 0.3847, 0.1313, 0.035], ["Si", 0.134, 0.8795, 0.0367], ["Si", 0.3796, 0.6309, 0.0414], ["Si", 0.6241, 0.3782, 0.0469], ["Si", 0.8682, 0.1247, 0.0455], ["Si", 0.618, 0.8686, 0.0404], ["Si", 0.8761, 0.6172, 0.0445], ["Si", 0.9477, 0.2395, 0.9921], ["Si", 0.2863, 0.9823, 0.9933], ["Si", 0.9747, 0.7645, 0.0056], ["Si", 0.2763, 0.4976, 0.9982], ["Si", 0.4888, 0.2965, 0.9984], ["Si", 0.7682, 0.9768, 0.0067], ["Si", 0.482, 0.7648, 0.9964], ["Si", 0.7723, 0.4699, 0.0058], ["O", 0.158, 0.3886, 0.8178], ["Si", 0.4328, 0.5001, 0.5019], ["Si", 0.8008, 0.3985, 0.8574], ["Si", 0.8956, 0.96, 0.5759], ["O", 0.0878, 0.2815, 0.0016], ["O", 0.0271, 0.5904, 0.528], ["O", 0.599, 0.6882, 0.874], ["Si", 0.9038, 0.5455, 0.5506], ["Si", 0.8605, 0.3668, 0.484], ["O", 0.873, 0.9762, 0.7418], ["O", 0.0016, 0.0795, 0.6733], ["O", 0.8322, 0.0499, 0.8125], ["O", 0.7617, 0.0354, 0.4928], ["O", 0.431, 0.6253, 0.5786], ["Si", 0.6343, 0.4113, 0.933], ["Si", 0.7077, 0.4196, 0.7285], ["Si", 0.5098, 0.2458, 0.5404], ["O", 0.9457, 0.1627, 0.949], ["O", 0.7534, 0.0162, 0.9582], ["Al", 0.1727, 0.6385, 0.642], ["O", 0.0743, 0.029, 0.7768], ["O", 0.4458, 0.1924, 0.5826], ["Si", 0.0715, 0.4893, 0.8426], ["O", 0.674, 0.4677, 0.6788], ["O", 0.2679, 0.0116, 0.4976], ["O", 0.2261, 0.57, 0.957], ["O", 0.9729, 0.4237, 0.4571], ["O", 0.5854, 0.4696, 0.7516], ["Si", 0.9634, 0.5349, 0.7141], ["Si", 0.3099, 0.0392, 0.8993], ["O", 0.0171, 0.6091, 0.817], ["Si", 0.6594, 0.6385, 0.8315], ["O", 0.1923, 0.6028, 0.5931], ["Si", 0.6448, 0.1593, 0.703], ["O", 0.3622, 0.6555, 0.8958], ["Si", 0.6569, 0.3515, 0.6409], ["Si", 0.4584, 0.1694, 0.841], ["O", 0.9113, 0.8906, 0.5314], ["O", 0.7508, 0.0632, 0.6855], ["O", 0.2733, 0.7939, 0.4612], ["O", 0.9453, 0.4318, 0.8617], ["O", 0.9655, 0.8479, 0.8077], ["O", 0.7146, 0.272, 0.7287], ["O", 0.6839, 0.6853, 0.6376], ["Si", 0.2475, 0.5377, 0.7292], ["O", 0.2364, 0.8701, 0.8006], ["O", 0.1524, 0.7664, 0.9095], ["Si", 0.7315, 0.7449, 0.5941], ["O", 0.8866, 0.2398, 0.5096], ["O", 0.3682, 0.9139, 0.8761], ["O", 0.0968, 0.8311, 0.73], ["O", 0.8171, 0.0845, 0.5689], ["O", 0.7991, 0.2771, 0.8293], ["Si", 0.3012, 0.2327, 0.5923], ["Al", 0.4339, 0.4877, 0.6072], ["O", 0.6549, 0.2233, 0.536], ["O", 0.8155, 0.866, 0.6045], ["Si", 0.1731, 0.9288, 0.7575], ["O", 0.3783, 0.3921, 0.9851], ["O", 0.613, 0.1323, 0.4302], ["Al", 0.1766, 0.5733, 0.5429], ["O", 0.7385, 0.365, 0.9013], ["O", 0.4433, 0.1695, 0.504], ["O", 0.8211, 0.4692, 0.5176], ["Si", 0.0056, 0.795, 0.9162], ["O", 0.239, 0.5568, 0.6806], ["O", 0.5931, 0.2355, 0.663], ["O", 0.8178, 0.6506, 0.5697], ["O", 0.407, 0.8274, 0.5277], ["O", 0.6279, 0.626, 0.4304], ["O", 0.8432, 0.4753, 0.7383], ["Si", 0.2945, 0.1583, 0.5038], ["O", 0.7748, 0.8006, 0.4651], ["O", 0.298, 0.4196, 0.7541], ["O", 0.7812, 0.7117, 0.8175], ["O", 0.5266, 0.4904, 0.9114], ["O", 0.2503, 0.2458, 0.4661], ["O", 0.2675, 0.1993, 0.7666], ["Si", 0.9991, 0.8015, 0.6918], ["O", 0.9637, 0.9386, 0.9195], ["O", 0.3674, 0.6256, 0.7446], ["O", 0.7992, 0.3236, 0.6336], ["O", 0.3818, 0.8704, 0.9832], ["Si", 0.8498, 0.9152, 0.4861], ["O", 0.0822, 0.7619, 0.6529], ["O", 0.315, 0.3741, 0.6066], ["Si", 0.2741, 0.325, 0.7917], ["O", 0.7106, 0.4989, 0.8363], ["O", 0.237, 0.2131, 0.5463], ["O", 0.1085, 0.1164, 0.4246], ["Si", 0.4925, 0.7148, 0.5458], ["O", 0.2892, 0.5292, 0.5099], ["Si", 0.887, 0.9936, 0.6925], ["Si", 0.9369, 0.3773, 0.6295], ["Si", 0.8671, 0.0522, 0.9278], ["Si", 0.7561, 0.1408, 0.8418], ["O", 0.5813, 0.412, 0.6054], ["Si", 0.2964, 0.9583, 0.834], ["Si", 0.5041, 0.6382, 0.9089], ["O", 0.9239, 0.6768, 0.7059], ["O", 0.5758, 0.2918, 0.9565], ["Si", 0.0681, 0.1197, 0.6292], ["O", 0.5184, 0.6225, 0.5073], ["O", 0.0947, 0.5344, 0.7391], ["O", 0.3961, 0.2954, 0.8229], ["O", 0.7504, 0.3269, 0.4532], ["O", 0.9465, 0.4614, 0.5893], ["O", 0.4023, 0.0523, 0.8104], ["O", 0.6982, 0.5096, 0.9643], ["Si", 0.3554, 0.894, 0.4864], ["O", 0.4753, 0.3904, 0.533], ["O", 0.1548, 0.5389, 0.8802], ["Si", 0.9357, 0.9788, 0.7862], ["O", 0.9783, 0.7187, 0.9579], ["O", 0.9603, 0.9483, 0.4551], ["O", 0.5892, 0.6736, 0.7136], ["O", 0.6053, 0.1474, 0.8381], ["O", 0.1209, 0.6198, 0.4345], ["O", 0.4112, 0.1467, 0.8882], ["O", 0.5286, 0.7062, 0.9527], ["O", 0.2888, 0.9799, 0.7327], ["Si", 0.2232, 0.6325, 0.9112], ["Si", 0.9252, 0.7224, 0.8296], ["O", 0.6159, 0.7794, 0.5649], ["O", 0.5282, 0.1115, 0.7295], ["O", 0.2066, 0.051, 0.8616], ["O", 0.9294, 0.7337, 0.8791], ["O", 0.4669, 0.5627, 0.6546], ["O", 0.9759, 0.4595, 0.67], ["O", 0.2179, 0.1416, 0.623], ["O", 0.4675, 0.9422, 0.4574], ["O", 0.8684, 0.3655, 0.9888], ["Al", 0.3815, 0.095, 0.7516], ["Si", 0.5965, 0.6098, 0.6685], ["O", 0.0211, 0.0112, 0.5975], ["Si", 0.5153, 0.6067, 0.7517], ["O", 0.5548, 0.6584, 0.7964], ["O", 0.0211, 0.2591, 0.6217], ["O", 0.8762, 0.8751, 0.0041], ["Si", 0.7781, 0.1474, 0.526], ["O", 0.2621, 0.0368, 0.9458], ["O", 0.4594, 0.4574, 0.4549], ["O", 0.7987, 0.1003, 0.8872]]}, "definitions": "The barrier for holes is the channel's valence edge less the insulator's, and that for electrons is the insulator's conduction edge less the channel's. By our own rule, the glass's valence edge passes over one filled level for every 20 anions, which in oxides usually puts it 0.2 to 0.7 eV under the highest, and with nitrogen can put it further. Its conduction edge passes over up to as many empty levels that are spread over fewer than ten atoms.", "run_times": ["r²SCAN and HSE06 on the channel's crystal in our DFT code (8 atoms): 26 s on 16 vCPUs (Intel Xeon).", "melt, quench and vibrations of the glass with PET-MAD, 6 runs (118 atoms): 2,426 to 2,746 s each on 4 vCPUs (AMD EPYC).", "r²SCAN relaxation of the glass in our DFT code, 6 runs (118 atoms): 82 to 181 s each on 16 vCPUs (AMD EPYC, Intel Xeon).", "levels of the glass in our DFT code, once with HSE06 and twice with dielectric-dependent PBE0, 6 runs (118 atoms): 219 to 574 s each on 16 vCPUs (AMD EPYC, Intel Xeon).", "melt and quench of the insulator on the channel with PET-MAD, 4 runs (231 atoms): 1,242 to 1,548 s each on 16 vCPUs (AMD EPYC).", "r²SCAN dynamics of the stack in our DFT code, 156 runs (231 atoms): 379 to 3,353 s each on 16 vCPUs (AMD EPYC, Intel Xeon).", "r²SCAN relaxation of the stack in our DFT code, 8 runs (231 atoms): 87 to 292 s each on 16 vCPUs (AMD EPYC, Intel Xeon)."]}